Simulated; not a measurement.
{"formula": "CaMoO4", "space_group": "I4_1/amd", "property": "surface energy and band edges", "of": {"face": "(1 1 0)", "termination": "2 O, with CaMo at 0.98 Å beneath it as cut"}, "method": {"name": "r²SCAN on a slab, with HSE06 for the band edges that are marked so", "program": "dft", "known_error": "In our tests on ten faces, ionisation energies were on average 0.4 eV off in HSE06 and 0.8 in r²SCAN, and up to 1.1 and 1.7 too low (MgO), and seven faces' affinities 0.3 and 0.4 eV off on average, and up to 0.9 and 1.2; the surface energy is untested."}, "notes": ["The band edges are the crystal's own, and leave out the face's states in the gap.", "The cut breaks 11.6 Ca–O (2.36 Å) bonds per nm², for the two new faces together.", "The slab is bare and stoichiometric. A learned potential (PET-OMat) chose its cut and starting positions, from which r²SCAN relaxed it, with its middle held. A reconstruction may have been missed.", "The remaining notes are on the crystal's structure and ground state.", "In a wide-gap oxide of Ti, V, Nb, Ta, Mo or W, the gap in r²SCAN is typically 0 to 15% below the measured edge of absorption, by our tests."], "caution": "The crystal's structure or ground state is in some doubt; see the notes after the results.", "structure": {"origin_choice": 2, "cell": {"a": 7.358, "c": 6.599}, "sites": [["Ca", "4a", 0, 0.75, 0.125], ["Mo", "4b", 0, 0.25, 0.375], ["O", "16h", 0, 0.0615, 0.2095]], "relaxed_in": "r²SCAN", "starting_structure": "a guess, made by putting other elements into another crystal's structure, and relaxing or resizing it with learned potentials", "slab": {"atoms": 36, "thickness_A": 15.6, "surface_cell": {"a": 6.16, "b": 6.16, "gamma": 115.2}}}, "values": {"surface_energy_J_per_m2": 0.58, "ionisation_energy_eV": 8.24, "electron_affinity_eV": 4.04, "ionisation_energy_hse06_eV": 9.0, "electron_affinity_hse06_eV": 3.72, "gap_at_face_eV": 3.94, "filled_surface_states_above_valence_top_eV": 0.26, "tensile_surface_stress_averaged_over_directions_N_per_m": 1.1, "outer_atoms_move_out_from_slab_middle_A": {"O": 0.03}}, "ground_state": {"method": "r²SCAN", "program": "dft", "energy_above_hull_meV_per_atom": 43, "magnetic_order": "none"}, "notes_on_the_results": {"notes": ["The remaining notes are on the crystal's structure and ground state.", "The crystal lies 43 meV per atom above another structure of this formula, a measured one (COD 1570754) in space group I4_1/a."]}, "run_times": {"this_property": ["The learned potential PET-OMat, first guess at the structure, which DFT may not use (12 atoms): 8 s on 4 vCPUs (AMD EPYC).", "The learned potential PET-OMat, screening and relaxations of candidate slabs, 3 runs (at most 128 atoms): from 74 s (1 face) to 10 min (13 faces) on 16 vCPUs (AMD EPYC), summing to 13 min.", "r²SCAN relaxation in a fixed cell, 8 runs (9 k-points, cell with vacuum): from 13 s (24 atoms, 6 steps) to 28 s (60 atoms, 6 steps) on 16 vCPUs (AMD EPYC), summing to 2.3 min.", "r²SCAN single point, 9 runs: from 10 s (12 atoms, 80 k-points) to 28 s (36 atoms, 12 k-points, cell with vacuum) on 4 vCPUs (AMD EPYC), summing to 2.6 min.", "r²SCAN single point, 6 runs (cell with vacuum): from 14 s (36 atoms, 16 k-points) to 30 s (60 atoms, 16 k-points) on 16 vCPUs (AMD EPYC), summing to 1.9 min.", "r²SCAN single point with band energies, 4 runs (cell with vacuum): from 31 s (60 atoms, 12 k-points, bands at 16 k-points) to 52 s (60 atoms, 16 k-points, bands at 13 k-points) on 16 vCPUs (AMD EPYC), summing to 2.6 min.", "r²SCAN single point with band energies, 2 runs (12 atoms, bands at 1 k-point): 6 s (3×3×3 k-mesh) and 6 s (45 k-points) on 4 vCPUs (AMD EPYC).", "HSE06 single point, 5 runs: from 7 s (12 atoms, 3×3×3 k-mesh) to 30 s (36 atoms, 4 k-points, cell with vacuum) on 16 vCPUs (AMD EPYC), summing to 1.8 min.", "Together these used 6.1 vCPU-hours.", "These runs were for 4 cuts of its faces together."]}}